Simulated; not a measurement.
{"formula": "Ti2Ta3Al3", "space_group": "Pmmm", "property": "plasma frequency and Fermi velocity", "method": {"name": "r²SCAN", "program": "The DFT code and BoltzTraP2 26.3.1", "known_error": "In our tests on 28 metals, its plasma frequencies missed the measured ones by 13% in the median and were mostly too high, most of all in the magnets Fe and FeSn, at 1.7 and 2.6 times the measured."}, "notes": ["BoltzTraP2 interpolated the bands from 661 irreducible k-points. The sums over the Fermi surface are at 300 K, without spin–orbit coupling. The plasma frequency is Drude's, unscreened. All electrons are taken to have one mean free path λ, which isn't calculated. Correlations that make electrons heavier are left out."], "structure": {"cell": {"a": 3.797, "b": 4.161, "c": 8.459}, "sites": [["Ti", "2q", 0, 0, 0.2532], ["Ta", "1e", 0, 0.5, 0], ["Ta", "2t", 0.5, 0.5, 0.2513], ["Al", "1b", 0.5, 0, 0], ["Al", "1d", 0.5, 0, 0.5], ["Al", "1g", 0, 0.5, 0.5]], "relaxed_in": "r²SCAN", "starting_structure": "a calculated one from the Alexandria database"}, "values": {"plasma_frequency_eV": 3.44, "rms_fermi_velocity_1e5_m_per_s": 3.22, "resistivity_times_mean_free_path_1e-16_ohm_m2": 14.8, "lowest_plasma_frequency_eV": 3.3, "highest_plasma_frequency_eV": 3.52, "resistivity_times_mean_free_path_along_best_axis_1e-16_ohm_m2": 13.8, "resistivity_times_mean_free_path_along_worst_axis_1e-16_ohm_m2": 15.9}, "ground_state": {"method": "r²SCAN", "program": "dft", "energy_above_hull_meV_per_atom": 78, "magnetic_order": "none"}, "notes_on_the_results": {"notes": ["The plasma frequency is 3.52 eV along a, 3.51 along c and 3.30 along b, with a root mean square of 3.44. On their own k-mesh, these sums have 0.73 states per eV and atom at the Fermi level.", "The resistivity times λ is 13.8 × 10⁻¹⁶ Ω m² along a, 14.9 along b and 15.9 along c, with a harmonic mean of 14.8."]}, "run_times": {"this_property": ["r²SCAN single point with band energies (8 atoms, 336 k-points, bands at 107 k-points): 16 s on 4 vCPUs (AMD EPYC).", "r²SCAN single point with band energies, 4 runs (8 atoms, 336 k-points): from 7 s (bands at 273 k-points) to 10 s (bands at 661 k-points) on 16 vCPUs (AMD EPYC), summing to 35 s.", "BoltzTraP2, band interpolation and Boltzmann transport, 3 runs (8 atoms, 7 bands): from 3 s (107 irreducible k-points) to 5 s (661 irreducible k-points) on 4 vCPUs (AMD EPYC), summing to 11 s.", "Together these used 11 vCPU-minutes."]}}